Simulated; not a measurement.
{"formula": "MnPd5Cu2", "space_group": "I4/mmm", "property": "electric field gradients and quadrupole couplings", "method": {"name": "r²SCAN", "program": "our DFT code", "known_error": "In our tests on 74 crystals, none a known magnet or with a U, 83 quadrupole couplings lay typically 10% from the measured ones, but small ones can be far off, and in four salts with nearly degenerate d orbitals Fe's Mössbauer splittings were mostly 1.6 to 3 times too large."}, "notes": ["The gradients are for atoms at rest. Vzz is the tensor's principal value of largest size. A coupling is the size of eQVzz/h, for the isotope's tabulated quadrupole moment Q (Stone, IAEA, INDC(NDS)-0833, 2021). A site's number counts its element's sites in the structure's order.", "The remaining notes are on the crystal's structure and ground state.", "r²SCAN can give a metal moments that are too large, or that the real one lacks, and can choose the wrong order."], "caution": "Some of these results are doubtful; see the notes after them.", "structure": {"cell": {"a": 5.558, "c": 7.315}, "sites": [["Mn", "2a", 0, 0, 0], ["Pd", "2b", 0, 0, 0.5], ["Pd", "8f", 0.25, 0.25, 0.25], ["Cu", "4c", 0, 0.5, 0]], "relaxed_in": "r²SCAN", "starting_structure": "a calculated one from the Alexandria database"}, "values": {"sites": {"Mn": {"Vzz_1e21_V_per_m2": -1.03, "asymmetry": 0.0, "isotope": "55Mn", "quadrupole_coupling_size_MHz": 8.23, "highest_NQR_line_MHz": 2.47}, "Pd1": {"Vzz_1e21_V_per_m2": -0.63, "asymmetry": 0.0, "isotope": "105Pd", "quadrupole_coupling_size_MHz": 10.1, "highest_NQR_line_MHz": 3.02}, "Pd2": {"Vzz_1e21_V_per_m2": 4.58, "asymmetry": 0.11, "isotope": "105Pd", "quadrupole_coupling_size_MHz": 73.1, "highest_NQR_line_MHz": 21.9}, "Cu": {"Vzz_1e21_V_per_m2": 1.96, "asymmetry": 0.63, "Vzz_axis": "at right angles to c (towards a neighbouring Mn)", "isotope": "63Cu", "quadrupole_coupling_size_MHz": 10.4, "highest_NQR_line_MHz": 5.55}}}, "ground_state": {"method": "r²SCAN", "program": "our DFT code", "energy_above_hull_meV_per_atom": 34, "magnetic_order": "antiferromagnetic"}, "notes_on_the_results": {"notes": ["By Löwdin's projections, Cu's d orbitals hold 9.77 electrons, and dxy + dx²−y² − (dxz + dyz)/2 − dz² is +0.01, with z along the axis of Vzz. These counts move charge from anions to cations, so they compare only between sites with like neighbours, and to about 0.03 electron. A positive imbalance makes Vzz more positive, but uneven p orbitals, which aren't counted, often outweigh it.", "The gradient at Pd1 and Pd2 is what is left of large parts that cancel. In our repeats of gradients over 0.3 × 10²¹ V/m² that passed our other checks, our DFT code's and VASP's sizes differed by over a quarter at 3 of 36 sites of Pd and 12 of 55 of Pt.", "At Mn, Pd1 and Pd2, a coarser mesh of k-points may change the gradient by up to a quarter, or by 0.04 × 10²¹ V/m² where it is small.", "The gradients are those of the magnetic state, whose order, uneven filling of the orbitals or slight distortion can give a site a gradient or an asymmetry that the structure's symmetry forbids. Where it makes a site's atoms differ, the largest is given. Vzz runs from +4.11 to +4.58 at Pd2. An NQR line leaves out the hyperfine field of that order, which would split it.", "The remaining notes are on the crystal's structure and ground state.", "The crystal's relaxation moved far from the starting structure."]}, "run_times": {"this_property": ["Our DFT code, r²SCAN single point with electric field gradients, 2 runs (32 atoms, spin-polarised): 39 s (147 k-points) and 61 s (245 k-points) on 16 vCPUs (AMD EPYC).", "Our DFT code, r²SCAN single point (32 atoms, 256 k-points, spin-polarised): 86 s on 16 vCPUs (AMD EPYC).", "Together these used 50 vCPU-minutes."]}}